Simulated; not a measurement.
{"formula": "C13H20O4", "space_group": "C2", "property": "orbital make-up of the electronic states", "method": {"name": "r²SCAN+rVV10, with Löwdin's projections of the states", "program": "our DFT code", "known_error": "In our tests on 61 crystals, our DFT code and VASP agreed within 0.05 eV on a centre and 1 point on a share nine times in ten, but another choice of orbitals often changes a share by 10 to 60% of itself, and typically moves a centre by 0.1 eV, or by 0.3 for an early metal's d and 0.7 for a metal's p."}, "notes": ["Our DFT code projects the states on free atoms' orbitals, made orthogonal by Löwdin's method, and our own script averages over energy, so counts and shares are approximate.", "A shell's centre is the mean energy of the middle 80% of its filled states, over all its element's atoms, and its marks are the means around their 10% and 90% points. Its count includes its share of the bonds, so a formally empty shell has one too.", "What a shell has below the lowest energy that is counted, as in the 2s bands of N, O and F, is left out, so its count can be short.", "Energies are from the valence-band top, and states are counted down to −12 eV. A shell may have gaps between its marks, so its centre is a mean and needn't be a level. Weight in a distant band can pull a mark far out, and the centre too.", "The shares of the highest filled and the lowest empty state are means over any states that are degenerate with them. Those within 0.3 eV can differ, since a flatter band nearby can outweigh that state.", "The rest of the states lies in shells that aren't named, such as most elements' outer s, or in no orbital, as between the atoms.", "The remaining notes are on the crystal's structure and ground state.", "In a crystal of molecules, the gap in r²SCAN+rVV10 was typically 35 to 45% narrower than by G₀W₀ in our tests."], "values": {"filled_shells": {"C 2p": {"electrons_per_atom": 2.8, "centre_eV": -4.02, "lower_mark_eV": -8.4, "upper_mark_eV": -1.3}, "H 1s": {"electrons_per_atom": 0.7, "centre_eV": -4.09, "lower_mark_eV": -9.3, "upper_mark_eV": -1.3}, "O 2p": {"electrons_per_atom": 4.5, "centre_eV": -3.3, "lower_mark_eV": -7.9, "upper_mark_eV": -0.3}}, "shares_within_0.3_eV_of_the_valence_band_top_percent": {"O 2p": 74, "C 2p": 20, "H 1s": 3, "the rest": 3}, "shares_within_0.3_eV_of_the_conduction_band_bottom_percent": {"C 2p": 53, "O 2p": 33, "H 1s": 7, "the rest": 7}, "shares_of_the_highest_filled_state_percent": {"O 2p": 76, "C 2p": 18, "H 1s": 3, "the rest": 3}, "shares_of_the_lowest_empty_state_percent": {"C 2p": 53, "O 2p": 33, "H 1s": 7, "the rest": 7}}, "structure": {"cell": {"a": 9.904, "b": 8.168, "c": 15.777, "beta": 103.79}, "sites": [["C", "4c", 0.0826, 0, 0.1429], ["C", "4c", 0.1155, 0.5659, 0.8742], ["C", "4c", 0.1809, 0.9061, 0.0997], ["C", "4c", 0.1882, 0.444, 0.0214], ["C", "4c", 0.1957, 0.3578, 0.3351], ["C", "4c", 0.2015, 0.3612, 0.4964], ["C", "4c", 0.2019, 0.3635, 0.6571], ["C", "4c", 0.2106, 0.855, 0.4103], ["C", "4c", 0.213, 0.8363, 0.2511], ["C", "4c", 0.2135, 0.861, 0.5723], ["C", "4c", 0.2115, 0.3397, 0.8221], ["C", "4c", 0.2218, 0.8604, 0.7347], ["C", "4c", 0.2391, 0.5206, 0.9464], ["H", "4c", 0.1213, 0.2685, 0.6437], ["H", "4c", 0.1325, 0.5343, 0.051], ["H", "4c", 0.1222, 0.8121, 0.0575], ["H", "4c", 0.1171, 0.3425, 0.9986], ["H", "4c", 0.1237, 0.4618, 0.3259], ["H", "4c", 0.1301, 0.248, 0.3266], ["H", "4c", 0.1301, 0.2563, 0.4852], ["H", "4c", 0.1354, 0.9558, 0.3992], ["H", "4c", 0.1352, 0.4707, 0.4878], ["H", "4c", 0.1433, 0.7548, 0.5621], ["H", "4c", 0.1459, 0.9694, 0.5636], ["H", "4c", 0.1491, 0.7417, 0.4008], ["H", "4c", 0.1478, 0.4811, 0.6531], ["H", "4c", 0.1498, 0.757, 0.7275], ["H", "4c", 0.1562, 0.7205, 0.2463], ["H", "4c", 0.159, 0.9716, 0.7313], ["H", "4c", 0.1631, 0.2235, 0.8314], ["H", "4c", 0.1998, 0.129, 0.0301], ["H", "4c", 0.209, 0.3541, 0.2001], ["H", "4c", 0.2226, 0.9003, 0.9292], ["O", "4c", 0.0041, 0.0988, 0.891], ["O", "4c", 0.0327, 0.6743, 0.8744], ["O", "4c", 0.1024, 0.4635, 0.8056], ["O", "4c", 0.1078, 0.9645, 0.2283]], "relaxed_in": "r²SCAN+rVV10", "starting_structure": "a measured one from the Crystallography Open Database"}, "ground_state": {"method": "r²SCAN+rVV10", "program": "our DFT code", "energy_above_hull_meV_per_atom": 120, "magnetic_order": "none"}, "notes_on_the_results": {"notes": ["The remaining notes are on the crystal's structure and ground state.", "Its volume ends 5% smaller than in the measured structure from which it began. The calculation leaves out thermal and zero-point expansion."]}, "run_times": {"this_property": ["Our DFT code, r²SCAN+rVV10 single point with density of states (74 atoms, 48 k-points, 324-point k-mesh for the density of states): 2.8 min on 16 vCPUs (AMD EPYC)."]}}